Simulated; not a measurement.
{"formula": "GaSnSbO6", "space_group": "P-31c", "property": "elastic stiffness", "method": {"name": "r²SCAN, from the stresses under strains of about 1% with the atoms relaxed, at 0 K", "program": "dft", "known_error": "In our tests of r²SCAN on semiconductors and insulators without moments, the bulk modulus was typically 6% from the measured one (167 crystals), and the shear modulus 4%, mostly too high (57)."}, "notes": ["The constants are the independent ones, in Voigt's notation, with x along a and y in the plane of a and b.", "The first three moduli are a polycrystal's, as Hill's means of Reuss's and Voigt's bounds, and they give the sound speeds and the Debye temperature. The hydrostatic bulk modulus is a single crystal's, in the limit of zero pressure. The minimum conductivity is Cahill's estimate of what vibrations alone would carry in the same solid fully disordered, at high temperature, and isn't the crystal's.", "An elastically stable crystal can still have unstable vibrations.", "The values leave out spin–orbit coupling.", "The remaining notes are on the crystal's structure and ground state.", "The gap of an oxide of Zn, Cd, In or tetravalent Sn in r²SCAN is often half the real one."], "structure": {"cell": {"a": 5.071, "c": 8.902}, "sites": [["Ga", "2c", "1/3", "2/3", 0.25], ["Sn", "2b", 0, 0, 0], ["Sb", "2d", "2/3", "1/3", 0.25], ["O", "12i", 0.0008, 0.3435, 0.1304]], "relaxed_in": "r²SCAN", "starting_structure": "a calculated one from the Alexandria database"}, "values": {"bulk_modulus_GPa": 209, "shear_modulus_GPa": 109, "young_modulus_GPa": 278, "poisson_ratio": 0.28, "elastically_stable": true, "elastic_constants_GPa": {"C11": 368, "C12": 159, "C13": 144, "C33": 276, "C44": 130, "C15": 9.1}, "density_g_per_cm3": 6.8, "hydrostatic_bulk_modulus_GPa": 207, "bulk_modulus_bounds_GPa": [207, 212], "shear_modulus_bounds_GPa": [106, 111], "universal_anisotropy_index": 0.21, "bulk_over_shear_modulus": 1.93, "young_moduli_along_x_y_z_GPa": [268, 268, 198], "linear_compressibilities_along_x_y_z_per_TPa": [1.27, 1.27, 2.29], "longitudinal_sound_speed_km_per_s": 7.21, "transverse_sound_speed_km_per_s": 3.99, "mean_sound_speed_km_per_s": 4.45, "debye_temperature_K": 595, "minimum_lattice_thermal_conductivity_W_per_m_K": 1.7}, "ground_state": {"method": "r²SCAN", "program": "dft", "energy_above_hull_meV_per_atom": 50, "magnetic_order": "none"}, "run_times": {"this_property": ["r²SCAN relaxation in a fixed cell for the elastic constants, 4 runs (18 atoms, 144 k-points): from 17 s (4 steps) to 24 s (5 steps) on 16 vCPUs (AMD EPYC), summing to 76 s."]}}